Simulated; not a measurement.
{"formula": "C2H7O8P2Yb", "space_group": "P-1", "property": "relaxed structure and formation energy", "method": {"name": "r²SCAN+rVV10", "program": "dft", "known_error": "On molecular and organic crystals with hydrogen in our tests, none with a Hubbard U, it put 14 formation energies 0.1 eV per atom below their measured enthalpies, and made volumes 5% too small, on average."}, "notes": ["The values with spin–orbit coupling rest on a further run, with no atom moved and the spins started along c. All the others leave it out.", "The hull is built from a list of measured and predicted phases of these elements, in the same method. Most of those were relaxed by a learned potential and then loosely by DFT, which in a few left the potential's cell as it was.", "The formation energy leaves out zero-point energy, which matters with so much hydrogen.", "An organic compound can lie far above the hull and still keep, since its bonds change only over high barriers.", "The groups are judged by their atoms' distances, and leave out bonds to metals.", "A label such as H1 counts that element's sites, in the structure's order.", "r²SCAN binds trivalent Yb too weakly, by about 0.6 eV for each Yb atom beyond its usual error, and divalent YbCl₂ by 0.4, in our tests against measurement. It also puts Yb's filled 4f levels too high, which narrows the gap of a compound of divalent Yb or closes it.", "Beside the open 4f shell of trivalent Ce, Eu or Yb, the gap in r²SCAN+rVV10 usually opens at the 4f levels, and was 4 to 8 times too narrow in our tests on five oxides.", "r²SCAN+rVV10 can choose the wrong magnetic order, or give one to a crystal that really has none."], "caution": "Some of these results are doubtful; see the notes after them.", "structure": {"cell": {"a": 5.451, "b": 6.914, "c": 11.367, "alpha": 72.32, "beta": 82.56, "gamma": 77.57}, "sites": [["Yb", "2i", 0.134, 0.2493, 0.0954], ["H", "2i", -0.0541, 0.7541, 0.5501], ["H", "2i", 0.0883, 0.6842, 0.3657], ["H", "2i", 0.1699, 0.0267, 0.5341], ["H", "2i", 0.4552, 0.8402, 0.3092], ["H", "2i", 0.2801, 0.2914, 0.7615], ["H", "2i", 0.4229, 0.2115, 0.4774], ["H", "2i", 0.3771, 0.4019, 0.6052], ["C", "2i", 0.3831, 0.5764, 0.2652], ["C", "2i", 0.5566, 0.6882, 0.3043], ["P", "2i", 0.2887, 0.7207, 0.108], ["P", "2i", 0.4634, 0.6917, 0.7177], ["O", "2i", 0.1618, 0.5541, 0.3472], ["O", "2i", 0.1377, 0.9271, 0.1202], ["O", "2i", 0.1213, 0.1724, 0.5297], ["O", "2i", 0.1175, 0.6027, 0.0674], ["O", "2i", 0.209, 0.7104, 0.7851], ["O", "2i", 0.3491, 0.1986, 0.2543], ["O", "2i", 0.474, 0.2612, 0.9766], ["O", "2i", 0.4153, 0.7802, 0.5741]], "relaxed_in": "r²SCAN+rVV10", "before_relaxation": {"source": "a measured one from the Crystallography Open Database", "space_group": "P-1", "cell": {"a": 5.31, "b": 6.79, "c": 12.031, "alpha": 80.49, "beta": 81.69, "gamma": 77.85}, "sites": [["Yb", "2i", 0.1298, 0.2614, 0.0809], ["H", "2i", 0.038, 0.81, 0.507], ["H", "2i", 0.0759, 0.6363, 0.3822], ["H", "2i", 0.233, 0.057, 0.465], ["H", "2i", 0.3474, 0.8765, 0.3157], ["H", "2i", 0.3799, 0.2284, 0.737], ["H", "2i", 0.4043, 0.2367, 0.4161], ["H", "2i", 0.4971, 0.3172, 0.6167], ["C", "2i", 0.3366, 0.6159, 0.2559], ["C", "2i", 0.4631, 0.7486, 0.3093], ["P", "2i", 0.2831, 0.7386, 0.1107], ["P", "2i", 0.4673, 0.6425, 0.7389], ["O", "2i", 0.0853, 0.5955, 0.321], ["O", "2i", 0.1049, 0.9433, 0.119], ["O", "2i", 0.1367, 0.1601, 0.5101], ["O", "2i", 0.1454, 0.6065, 0.0555], ["O", "2i", 0.1918, 0.6379, 0.7891], ["O", "2i", 0.3926, 0.2366, 0.2058], ["O", "2i", 0.4528, 0.2436, 0.9503], ["O", "2i", 0.4593, 0.7259, 0.6099]]}}, "values": {"formation_energy_eV_per_atom": -1.537, "energy_above_hull_meV_per_atom": 128, "cohesive_energy_eV_per_atom": 4.73, "band_gap_eV": 0.71, "gap_is_direct": true, "least_direct_gap_eV": 0.71, "density_g_per_cm3": 3.29, "volume_Å3_per_atom": 9.94, "magnetic_order": "ferromagnetic", "kind_of_order_is_decided_in_this_method": false, "net_moment_μB_per_formula_unit": 1.0, "formation_energy_with_spin_orbit_eV_per_atom": -1.543, "band_gap_with_spin_orbit_eV": 0.71, "covalent_groups_of_non_metals_per_formula_unit": {"H2O": 1, "C2H5O7P2": 1}, "dimensions_of_bonding": 2, "is_polar": false, "nearest_neighbours_Å": {"H–O": 0.97, "H–C": 1.09, "C–O": 1.43, "P–O": 1.49, "Yb–O": 2.15}, "neighbours": {"Yb": "6 O at 2.15 to 2.35 Å [YbO₆ octahedron, angles 78 to 100°]", "H1": "1 O at 0.97 Å, facing 1 O at 2.26 Å (O–H···O 118°)", "H2 and H3": "1 O at 0.97 to 0.98 Å, facing 1 O at 1.89 to 1.90 Å (O–H···O 148 to 149°)", "H4, H5 and H7": "1 C at 1.09 Å", "H6": "1 O at 1.00 Å, facing 1 O at 1.72 Å (O–H···O 162°)", "C1": "1 O at 1.43 Å, 1 C at 1.52 Å (O–C–C 112°) and 2 P at 1.82 and 1.84 Å", "C2": "3 H at 1.09 Å and 1 C at 1.52 Å", "P1 and P2": "3 O at 1.49 to 1.59 Å and 1 C at 1.82 to 1.84 Å", "O1": "1 H at 0.98 Å and 1 C at 1.43 Å", "O2, O5, O6 and O7": "1 P at 1.49 to 1.52 Å and 1 Yb at 2.15 to 2.18 Å", "O3": "2 H at 0.97 Å (108° apart)", "O4": "1 P at 1.55 Å and 2 Yb at 2.29 and 2.35 Å", "O8": "1 H at 1.00 Å and 1 P at 1.59 Å"}, "shortest_distances_of_other_pairs_Å": {"Yb–Yb": 3.6}, "lowest_mixture_of_other_formulas": [{"formula": "H3PO4", "space_group": "P2_1/c", "share_of_atoms": 0.4, "formation_energy_eV_per_atom": -1.641, "structure_is_from": "the Materials Project"}, {"formula": "YbPO4", "space_group": "I4_1/amd", "share_of_atoms": 0.3, "formation_energy_eV_per_atom": -3.147, "structure_is_from": "the Materials Project"}, {"formula": "CH4", "space_group": "I-43m", "share_of_atoms": 0.25, "formation_energy_eV_per_atom": -0.258, "structure_is_from": "the Materials Project"}, {"formula": "C", "share_of_atoms": 0.05}], "energy_above_that_mixture_meV_per_atom": 128}, "measured": ["Measured at 173 K: a = 5.310 Å, b = 6.790 Å, c = 12.031 Å, α = 80.49°, β = 81.69° and γ = 77.85° (Shi et al., Journal of the American Chemical Society, 2008; COD 4101734). The relaxed volume is 4.3% smaller. In the measured cell, the relaxed fractional coordinates put the farthest atom 0.86 Å from its measured place.", "Measured: volume 10.39 Å³/atom (173 K, diffraction)."], "notes_on_the_results": {"notes": ["DFT reaches this structure both by itself and after a learned potential has taken the relaxation's first steps. No distortion of lower symmetry was looked for, except any that an order of spins or orbitals brings, so the crystal may be unstable against one.", "Another state ties with parallel spins, which are shown by convention.", "The lowest orders that were compared lie within 1 meV per magnetic atom of each other, so in this method the crystal would order only below about 10 K, if at all, unless other pairs of spins couple more strongly.", "The crystal's relaxation moved far from the starting structure.", "Through its 6 O, Yb shares an edge with 1 Yb, and corners with 6 P. Through its 3 O, P1 shares corners with 4 Yb. Through its 3 O, P2 shares corners with 2 Yb. That count leaves out C.", "The strongest bonds, judged by their lengths, form layers and separate H₂O groups, and the shortest contact between those is H–O at 1.72 Å. Between atoms other than H it is O–O at 2.69 Å.", "The formation energy is relative to fcc Yb, H₂ molecules, graphite, black P (measured enthalpies usually start from red P or else from white P, which lies higher) and O₂ molecules.", "The magnetic order is undecided, since the lowest states are too close to rank with confidence.", "The gap depends on the order: in r²SCAN+rVV10 and on the same k-points, another state, with opposed spins and no net moment, has a gap that is 0.06 eV wider.", "The band gap is direct, at the zone-boundary point k = (0, 0, 0.5). Both edges of the gap belong to the minority spin. The conduction bands are as low at Γ, to within 0.01 eV. Here k is in the reciprocal axes of the conventional cell."]}, "run_times": {"relaxation_and_ground_state": ["The learned potential PET-MAD, first guess at the structure, which DFT may not use (40 atoms): 22 s on 4 vCPUs (Intel Xeon).", "r²SCAN+rVV10 single point, 19 runs (spin-polarised): from 26 s to 5.2 min (both of those: 80 atoms, 16 k-points, light settings) on 16 vCPUs, summing to 31 min.", "r²SCAN+rVV10 single point, 7 runs (spin-polarised): from 7 s (80 atoms, 16 k-points, light settings) to 28 s (80 atoms, 32 k-points, light settings) on one H100 GPU, summing to 2.2 min.", "r²SCAN+rVV10 single point, 5 runs (40 atoms, light settings): from 33 s (32 k-points) to 3.9 min (32 k-points, spin-polarised) on 4 vCPUs (AMD EPYC), summing to 7.5 min.", "r²SCAN+rVV10 relaxation, 8 runs (spin-polarised): from 2.3 min (40 atoms, 24 k-points, 4 steps) to 21 min (40 atoms, 48 k-points, 20 steps) on 16 vCPUs, summing to 63 min.", "r²SCAN+rVV10 relaxation, with its SCF unconverged (40 atoms, 48 k-points, spin-polarised): 3.3 min on 16 vCPUs (AMD EPYC).", "r²SCAN+rVV10 relaxation, unconverged (40 atoms, 48 k-points, spin-polarised, 30 steps): 73 min on 16 vCPUs (Intel Xeon).", "r²SCAN+rVV10 single point with band energies, 3 runs (40 atoms, spin-polarised): from 84 s (32 k-points, bands at 18 k-points) to 2.5 min (144 k-points, bands at 187 k-points) on 16 vCPUs (AMD EPYC), summing to 5.9 min.", "r²SCAN+rVV10+SOC single point with band energies (40 atoms, 32 k-points, bands at 18 k-points): 11 min on 16 vCPUs (AMD EPYC).", "Together these used 50 vCPU-hours and 2.2 min of an H100."]}}